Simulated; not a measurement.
{"formula": "K2CuTaSe4", "space_group": "Fddd", "property": "Seebeck coefficient against doping and temperature", "of": {"carriers": "electrons"}, "method": {"name": "Boltzmann equation at a constant relaxation time, on r²SCAN's bands with spin–orbit coupling and without rVV10", "program": "The DFT code and BoltzTraP2 26.3.1", "known_error": "In our only tests with gaps over 1 eV in r²SCAN, on three oxides and TiCoSb, whose gaps reach 2.2 eV, it fell short of all 14 measured coefficients, typically by a third. Our checks add no k-points between the lines that a note describes, so a value can occasionally be off by several times what they show, above all where many bands cross near an edge, as in a supercell."}, "notes": ["Each mass is that of one parabolic band with as many electrons and the same conductivity or Seebeck coefficient.", "The values without an axis are for grains of all orientations side by side.", "While one sign of carrier conducts, the coefficient depends on how the relaxation time changes with energy, and not on its length. The second set of values has scattering in proportion to the density of states, which in doped crystals missed measurements by more, nearly always falling short, and sometimes had the wrong sign.", "The highest power factor is sought among the dopings of 10¹⁷ to 10²¹ per cm³ that give the coefficient the carriers' own sign, and leave the Fermi level within 0.5 eV of the gap.", "Doping only moves the Fermi level in the static crystal's bands, which is crude at 10²¹ per cm³. Phonon drag and polarons are left out, and whether the crystal can be so doped or so heated isn't calculated.", "The remaining notes are on the crystal's structure and ground state.", "r²SCAN+rVV10 puts Cu's and Ag's filled d levels too high, so such a compound's gap is typically 0.6 to 1.1 eV too narrow, and can close."], "structure": {"origin_choice": 2, "cell": {"a": 5.704, "b": 13.408, "c": 23.821}, "sites": [["K", "16g", 0.125, 0.125, 0.445], ["Cu", "8a", 0.125, 0.125, 0.125], ["Ta", "8b", 0.125, 0.125, 0.625], ["Se", "32h", 0.1192, 0.271, 0.9328]], "relaxed_in": "r²SCAN+rVV10", "starting_structure": "a measured one from the Crystallography Open Database"}, "values": {"net_doping_per_cm3": [1e+18, 1e+19, 1e+20, 1e+21], "seebeck_coefficient_microvolt_per_K": {"300 K": [-662, -463, -267, -91], "600 K": [-727, -528, -330, -135], "900 K": [-759, -561, -362, -164]}, "seebeck_coefficient_with_scattering_by_density_of_states_microvolt_per_K": {"300 K": [-625, -427, -230, -48], "600 K": [-689, -490, -292, -99], "900 K": [-728, -529, -331, -135]}, "seebeck_coefficient_by_axis_microvolt_per_K": {"a": {"300 K": [-655, -456, -260, -76], "600 K": [-715, -516, -318, -122], "900 K": [-750, -552, -354, -157]}, "b": {"300 K": [-665, -467, -270, -92], "600 K": [-726, -528, -329, -131], "900 K": [-755, -557, -358, -158]}, "c": {"300 K": [-758, -561, -377, -202], "600 K": [-816, -617, -417, -202], "900 K": [-813, -614, -415, -206]}}, "conductivity_over_relaxation_time_1e18_per_ohm_m_s": {"300 K": [0.011, 0.11, 1.1, 10], "600 K": [0.0089, 0.089, 0.88, 7.5], "900 K": [0.0067, 0.067, 0.66, 5.7]}, "conductivity_over_relaxation_time_by_axis_1e18_per_ohm_m_s": {"a": {"300 K": [0.023, 0.23, 2.3, 18], "600 K": [0.017, 0.16, 1.6, 13], "900 K": [0.012, 0.12, 1.2, 9.7]}, "b": {"300 K": [0.0099, 0.099, 0.98, 8.9], "600 K": [0.0078, 0.078, 0.77, 6.6], "900 K": [0.0058, 0.058, 0.57, 4.9]}, "c": {"300 K": [0.0013, 0.013, 0.13, 2.5], "600 K": [0.0023, 0.023, 0.24, 2.9], "900 K": [0.0024, 0.024, 0.25, 2.5]}}, "fermi_level_above_the_conduction_band_bottom_eV": {"300 K": [-0.14, -0.08, -0.02, 0.08], "600 K": [-0.33, -0.21, -0.09, 0.05], "900 K": [-0.55, -0.37, -0.19, 0.01]}, "conductivity_mass_in_electron_masses": {"300 K": [2.5, 2.5, 2.5, 2.8], "600 K": [3.2, 3.2, 3.2, 3.8], "900 K": [4.2, 4.2, 4.3, 4.9]}, "seebeck_mass_in_electron_masses": {"300 K": [3.7, 3.7, 3.6, 3.2], "600 K": [3.0, 3.0, 3.0, 2.6], "900 K": [2.6, 2.6, 2.6, 2.3]}, "highest_power_factor_over_relaxation_time_1e10_W_per_m_K2_s": {"300 K": 11, "600 K": 15, "900 K": 16}, "doping_at_that_power_factor_per_cm3": {"300 K": 4e+20, "600 K": 5e+20, "900 K": 7e+20}, "seebeck_coefficient_at_that_power_factor_microvolt_per_K": {"300 K": -159, "600 K": -186, "900 K": -194}, "gap_of_these_bands_eV": 2.19}, "ground_state": {"method": "r²SCAN+rVV10", "program": "dft", "energy_above_hull_meV_per_atom": 0, "magnetic_order": "none"}, "notes_on_the_results": {"notes": ["The bands have a gap of 2.19 eV, against a gap of 2.23 eV without spin–orbit coupling.", "Within 0.3 eV of their bottom, the conduction bands have minima at the zone-boundary point k = (0, 0, 1) (one valley, shared by 2 bands), at a point near k = (0.43, 0.01, 0.01) (2 valleys, 0.08 eV higher) and at Γ (one valley, 0.26 eV higher). Here k is in the reciprocal axes of the conventional cell. Valleys with a barrier of under 15 meV between them count as one. Where two bands cross, the interpolation can make the crossing look like a valley.", "The sums count the calculated bands' states within 1.2 eV of the band edges, with BoltzTraP2's limit on the Fermi function's argument (fd._FD_XMAX) set to 60. For the second set, our script finds the mean squared velocity at each energy in bins of 0.005 meV, on up to eight randomly shifted k-meshes.", "BoltzTraP2 interpolated the bands from 482 k-points that symmetry leaves distinct, and misses further points near the edges by about 1 meV. The crystal's lattice planes lie up to 11.9 Å apart, so each k-point near a band edge was put on a line of 16 across the zone, at right angles to those planes. As a check, the sums were repeated with lines of half as many, and with a Fourier series that is smoother from one line to the next, each time with other random shifts. That changes the given tables of Seebeck coefficients and conductivities by 2% or less, with a coefficient's size taken as at least 86 μV/K and at most 500."]}, "run_times": {"this_property": ["r²SCAN single point, 2 runs (16 atoms): 18 s (20 k-points) and 41 s (120 k-points) on 4 vCPUs (AMD EPYC).", "r²SCAN single point with band energies (16 atoms, 20 k-points, bands at 64 k-points): 24 s on 16 vCPUs (AMD EPYC).", "r²SCAN single point with band energies (16 atoms, 20 k-points, bands at 24 k-points): 29 s on 4 vCPUs (AMD EPYC).", "r²SCAN+SOC single point with band energies, 2 runs (16 atoms, 20 k-points): 19 s (bands at 32 k-points) and 2.4 min (bands at 111 k-points) on 16 vCPUs.", "r²SCAN+SOC single point with band energies, 3 runs (16 atoms, 20 k-points): from 1.7 min to 5.3 min (both of those: bands at 128 k-points) on 16 vCPUs (Intel Xeon), summing to 9.8 min.", "BoltzTraP2, band interpolation and Boltzmann transport, 3 runs (16 atoms, 18 bands): from 9 s (268 irreducible k-points) to 18 s (482 irreducible k-points) on 4 vCPUs (AMD EPYC), summing to 40 s.", "BoltzTraP2, band interpolation and search for valleys (16 atoms, 18 bands, 103 irreducible k-points): 2 s on 4 vCPUs (Intel Xeon).", "Together these used 3.6 vCPU-hours."]}}